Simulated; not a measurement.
{"formula": "Ca2MnTaO6", "space_group": "P2_1/m", "property": "phonon spectrum", "method": {"name": "harmonic phonons by finite displacements in r²SCAN+U", "program": "The DFT code for the forces and phonopy 4.13 for the interpolation, with our own scripts for the force constants and sums", "known_error": "In our tests of r²SCAN on magnetic insulators, mostly with a U, the highest optical frequency at Γ, without any longitudinal shift, was typically 1% from the measured one and at worst 35% (17 crystals), and the entropy, which lacks the spins' part, up to 22% too low (4)."}, "notes": ["The force constants are from frozen waves at 8 distinct wavevectors, on a superlattice that is at least 10 Å across.", "The LO–TO splitting is from Born charges and ε∞ found by perturbation theory with PBEsol+U, on the crystal as relaxed in PBEsol+U, with a U of 3.9 eV on Mn, so the longitudinal modes and the highest frequency are less sure than the rest.", "The sums over the modes are given whether or not the crystal survives to each temperature, and leave out anharmonicity, thermal expansion and the spins' part.", "An instability between the calculated wavevectors could be missed, as could a weak one to a uniform strain.", "The Debye temperature is that of a Debye spectrum with the same mean frequency, and can lie far from the usual one, which rests on the sound waves.", "The dispersion's lines are in the reciprocal axes of the conventional cell, and run from Γ up to the wave that doubles the primitive cell. A point with * is interpolated, which is least sure for the lowest branches, and can make a real mode imaginary. At ζ = 0 the longitudinal modes have their shift for that direction.", "Wavevectors q are in the reciprocal axes of the conventional cell.", "The values leave out spin–orbit coupling.", "The remaining notes are on the crystal's structure and ground state.", "A real form can lie above another if it is made at high pressure or temperature. DFT can also misrank two forms, as r²SCAN puts rutile above anatase, and hcp Co above bcc.", "In our tests on oxides, the gap in r²SCAN with a U missed measured ones by 0.5 eV on average, and was about as often too wide as too narrow.", "r²SCAN+U can choose the wrong magnetic order, or give one to a crystal that really has none."], "caution": "The crystal's structure or ground state is in some doubt; see the notes after the results.", "values": {"has_imaginary_modes": false, "highest_frequency_cm-1": 878, "optical_frequencies_at_gamma_cm-1": [107, 120, 127, 135, 141, 161, 165, 168, 171, 185, 193, 195, 205, 205, 209, 214, 216, 225, 231, 233, 234, 261, 266, 271, 285, 297, 303, 310, 312, 315, 316, 324, 331, 336, 361, 367, 378, 387, 424, 441, 453, 453, 457, 468, 478, 480, 482, 536, 554, 560, 579, 579, 587, 612, 679, 775, 877], "frequencies_at_zone_boundary_cm-1": {"q = (0, 0, 1/2)": [77, 83, 107, 109, 120, 134, 140, 142, 154, 157, 162, 167, 172, 179, 192, 202, 208, 212, 228, 232, 236, 245, 246, 261, 268, 274, 275, 289, 295, 300, 301, 313, 317, 337, 342, 362, 362, 374, 376, 395, 401, 423, 425, 428, 454, 462, 466, 467, 480, 490, 505, 531, 603, 611, 625, 640, 644, 724, 783, 878], "q = (0, 1/2, 0)": [78, 78, 83, 83, 134, 134, 140, 140, 163, 163, 175, 175, 182, 182, 199, 199, 203, 203, 207, 207, 227, 227, 255, 255, 257, 257, 284, 284, 298, 298, 308, 308, 322, 322, 335, 335, 356, 356, 378, 378, 432, 432, 441, 441, 459, 459, 463, 463, 502, 502, 552, 552, 567, 567, 584, 584, 699, 699, 841, 841], "q = (1/2, 0, 0)": [79, 81, 105, 106, 119, 133, 135, 136, 148, 150, 159, 168, 176, 191, 196, 208, 209, 214, 218, 223, 225, 228, 243, 258, 263, 267, 285, 290, 290, 292, 309, 316, 323, 324, 335, 336, 338, 360, 368, 371, 390, 411, 424, 432, 438, 474, 476, 477, 495, 521, 524, 547, 592, 604, 612, 641, 646, 723, 784, 878], "q = (1/2, 0, 1/2)": [81, 90, 92, 98, 102, 137, 137, 143, 143, 149, 165, 167, 173, 174, 188, 189, 194, 204, 227, 228, 232, 249, 254, 257, 257, 273, 284, 291, 294, 301, 316, 317, 337, 343, 349, 359, 363, 370, 380, 386, 387, 408, 409, 430, 440, 469, 476, 485, 498, 503, 529, 549, 554, 592, 613, 625, 666, 709, 767, 871], "q = (0, 1/2, 1/2)": [90, 90, 103, 103, 114, 114, 130, 130, 141, 141, 176, 176, 196, 196, 213, 213, 221, 221, 227, 227, 233, 233, 253, 253, 277, 277, 284, 284, 306, 306, 311, 311, 315, 315, 334, 334, 369, 369, 381, 381, 407, 407, 442, 442, 450, 450, 465, 465, 473, 473, 521, 521, 612, 612, 637, 637, 678, 678, 839, 839], "q = (1/2, 1/2, 0)": [98, 98, 102, 102, 113, 113, 134, 134, 149, 149, 159, 159, 192, 192, 199, 199, 210, 210, 228, 228, 235, 235, 248, 248, 275, 275, 283, 283, 292, 292, 303, 303, 327, 327, 338, 338, 354, 354, 366, 366, 405, 405, 412, 412, 450, 450, 484, 484, 503, 503, 536, 536, 598, 598, 637, 637, 679, 679, 838, 838], "q = (1/2, 1/2, 1/2)": [98, 98, 110, 110, 114, 114, 135, 135, 143, 143, 159, 159, 186, 186, 190, 190, 206, 206, 228, 228, 235, 235, 249, 249, 261, 261, 291, 291, 310, 310, 324, 324, 342, 342, 361, 361, 365, 365, 378, 378, 396, 396, 405, 405, 455, 455, 483, 483, 497, 497, 543, 543, 569, 569, 628, 628, 688, 688, 827, 827]}, "dispersion_cm-1": {"(ζ, 0, 0)": {"ζ = 0": [0, 0, 0, 107, 120, 128, 137, 141, 161, 165, 168, 171, 185, 194, 195, 205, 207, 209, 214, 220, 231, 233, 234, 244, 266, 269, 285, 293, 297, 303, 310, 313, 316, 316, 324, 331, 336, 366, 367, 378, 421, 441, 444, 453, 457, 468, 469, 480, 482, 501, 536, 554, 560, 579, 587, 612, 679, 719, 775, 877], "ζ = 1/4*": [50, 54, 95, 113, 116, 130, 141, 143, 147, 152, 163, 167, 183, 184, 192, 197, 207, 209, 214, 220, 237, 239, 241, 255, 265, 270, 280, 284, 296, 298, 307, 313, 321, 325, 326, 332, 349, 360, 369, 374, 404, 429, 434, 437, 442, 470, 471, 477, 490, 514, 528, 552, 584, 597, 597, 612, 671, 721, 779, 877], "ζ = 1/2": [79, 81, 105, 106, 119, 133, 135, 136, 148, 150, 159, 168, 176, 191, 196, 208, 209, 214, 218, 223, 225, 228, 243, 258, 263, 267, 285, 290, 290, 292, 309, 316, 323, 324, 335, 336, 338, 360, 368, 371, 390, 411, 424, 432, 438, 474, 476, 477, 495, 521, 524, 547, 592, 604, 612, 641, 646, 723, 784, 878]}, "(0, ζ, 0)": {"ζ = 0": [0, 0, 0, 107, 125, 127, 135, 143, 161, 166, 171, 181, 185, 193, 195, 205, 209, 214, 216, 225, 231, 231, 233, 240, 261, 266, 271, 286, 303, 307, 312, 315, 316, 324, 331, 336, 361, 363, 367, 387, 414, 424, 441, 453, 453, 468, 478, 480, 482, 492, 543, 557, 560, 579, 579, 587, 679, 721, 775, 877], "ζ = 1/4*": [41, 45, 78, 101, 113, 131, 139, 141, 168, 172, 175, 178, 186, 186, 194, 196, 196, 208, 216, 220, 225, 227, 249, 257, 259, 262, 266, 292, 301, 303, 307, 313, 317, 324, 332, 339, 356, 358, 374, 383, 420, 429, 447, 449, 450, 462, 464, 475, 496, 497, 546, 558, 560, 575, 581, 587, 685, 714, 798, 869], "ζ = 1/2": [78, 78, 83, 83, 134, 134, 140, 140, 163, 163, 175, 175, 182, 182, 199, 199, 203, 203, 207, 207, 227, 227, 255, 255, 257, 257, 284, 284, 298, 298, 308, 308, 322, 322, 335, 335, 356, 356, 378, 378, 432, 432, 441, 441, 459, 459, 463, 463, 502, 502, 552, 552, 567, 567, 584, 584, 699, 699, 841, 841]}, "(0, 0, ζ)": {"ζ = 0": [0, 0, 0, 107, 120, 127, 137, 141, 161, 165, 168, 171, 185, 195, 197, 205, 209, 210, 214, 221, 231, 233, 234, 240, 264, 266, 285, 296, 297, 303, 310, 313, 316, 323, 331, 336, 358, 367, 378, 387, 420, 429, 441, 453, 457, 459, 468, 480, 482, 485, 536, 554, 576, 579, 587, 612, 679, 719, 775, 877], "ζ = 1/4*": [48, 57, 92, 116, 118, 122, 132, 139, 159, 160, 169, 171, 175, 183, 202, 205, 207, 210, 212, 222, 234, 236, 246, 253, 269, 273, 283, 296, 296, 303, 308, 310, 323, 329, 330, 338, 358, 366, 380, 392, 413, 428, 433, 447, 455, 459, 462, 467, 481, 486, 522, 547, 591, 594, 612, 613, 671, 721, 779, 878], "ζ = 1/2": [77, 83, 107, 109, 120, 134, 140, 142, 154, 157, 162, 167, 172, 179, 192, 202, 208, 212, 228, 232, 236, 245, 246, 261, 268, 274, 275, 289, 295, 300, 301, 313, 317, 337, 342, 362, 362, 374, 376, 395, 401, 423, 425, 428, 454, 462, 466, 467, 480, 490, 505, 531, 603, 611, 625, 640, 644, 724, 783, 878]}}, "density_of_states": {"bin_width_cm-1": 50, "percent_of_modes": [0, 4, 11, 11, 12, 11, 11, 8, 7, 8, 3, 4, 3, 2, 1, 1, 1, 1]}, "mean_frequency_cm-1": 338, "mean_frequency_by_element_cm-1": {"Ca": 212, "Mn": 265, "Ta": 183, "O": 419}, "debye_temperature_of_the_mean_frequency_K": 649, "widest_gap_cm-1": 31, "branch_groups": [{"branches": 58, "range_cm-1": [0, 736], "kinetic_energy_percent": {"O": 59, "Ca": 21, "Mn": 10, "Ta": 10}}, {"branches": 2, "range_cm-1": [767, 878], "kinetic_energy_percent": {"O": 98}}], "zero_point_energy_meV_per_atom": 62.9, "vibrational_free_energy_meV_per_atom": {"50 K": 63, "100 K": 62, "200 K": 53, "298 K": 36, "600 K": -51, "1000 K": -223}, "vibrational_entropy_J_per_K_mol_atoms": {"50 K": 0.9, "100 K": 4.3, "200 K": 12.5, "298 K": 19.7, "600 K": 34.9, "1000 K": 47.1}, "isochoric_heat_capacity_J_per_K_mol_atoms": {"50 K": 2.4, "100 K": 8.0, "200 K": 15.8, "298 K": 19.6, "600 K": 23.3, "1000 K": 24.3}, "isochoric_specific_heat_at_298_K_J_per_g_K": 0.476, "mean_on_site_force_constant_N_per_m": {"Ca": 123, "Mn": 273, "Ta": 515, "O": 195}, "rms_displacement_along_one_axis_at_298_K_Å": {"Ca": 0.083, "Mn": 0.064, "Ta": 0.055, "O": 0.081}, "rms_displacement_along_one_axis_at_0_K_Å": {"Ca": 0.048, "Mn": 0.038, "Ta": 0.027, "O": 0.056}, "rms_displacement_by_axis_at_298_K_Å": {"Ca": {"a": 0.082, "b": 0.086, "c": 0.08}, "Mn": {"a": 0.065, "b": 0.06, "c": 0.069}, "Ta": {"a": 0.057, "b": 0.053, "c": 0.056}, "O": {"a": 0.08, "b": 0.081, "c": 0.082}}}, "structure": {"cell": {"a": 5.46, "b": 7.622, "c": 5.68, "beta": 94.12}, "sites": [["Ca", "2e", 0.0058, 0.25, 0.4323], ["Ca", "2e", 0.4818, 0.25, 0.9527], ["Mn", "2a", 0, 0, 0], ["Ta", "2d", 0.5, 0, 0.5], ["O", "2e", 0.5976, 0.25, 0.5288], ["O", "2e", 0.9078, 0.25, 0.0242], ["O", "4f", 0.2193, 0.0476, 0.6855], ["O", "4f", 0.296, 0.0481, 0.2025]], "relaxed_in": "r²SCAN+U (U = 1.7 eV on Mn)", "starting_structure": "a calculated one from the Materials Project"}, "ground_state": {"method": "r²SCAN+U", "program": "dft", "energy_above_hull_meV_per_atom": 13, "magnetic_order": "antiferromagnetic"}, "notes_on_the_results": {"notes": ["The optical frequencies at Γ are without the shift of the longitudinal modes, which takes none above the highest.", "The zone's boundary is listed only where a wave doubles the cell. The softest mode there has 65% of its kinetic energy on Ta, 18% on O and 17% on Ca, and moves the atoms mostly along a.", "The forces are those of its calculated antiferromagnetic order at 0 K.", "The remaining notes are on the crystal's structure and ground state.", "The crystal lies 13 meV per atom above another structure of this formula, one built by analogy with a form of Ca₂CrTaO₆, in space group P-1."]}, "run_times": {"this_property": ["r²SCAN+U single point, 155 runs (spin-polarised): from 36 s (40 atoms, 48 k-points) to 5.8 min (80 atoms, 24 k-points) on 16 vCPUs, summing to 5.6 h.", "PBEsol+U single point, 3 runs (40 atoms, spin-polarised): from 13 s (24 k-points) to 33 s (105 k-points) on 16 vCPUs (AMD EPYC), summing to 60 s.", "PBEsol+U search for the lowest filling of the orbitals (40 atoms, 6 k-points, spin-polarised, light settings): 11 s on 4 vCPUs (AMD EPYC).", "PBEsol+U relaxation (40 atoms, 40 k-points, spin-polarised, 6 steps): 35 s on 16 vCPUs (AMD EPYC).", "PBEsol+U single point with band energies, 3 runs (40 atoms, 105 k-points, spin-polarised): from 49 s (bands at 39 k-points) to 86 s (bands at 47 k-points) on 16 vCPUs (AMD EPYC), summing to 3.5 min.", "PBEsol+U DFPT permittivity and Born charges with their ground state (40 atoms, 48 k-points, 192-point k-mesh for the field's response in a reduced basis, spin-polarised): 12 min on 32 vCPUs (AMD EPYC).", "phonopy, phonon spectrum and thermal properties from given force constants (20 atoms): 5 s on 4 vCPUs (AMD EPYC).", "phonopy, phonon density of states from given force constants (20 atoms): 3 s on 4 vCPUs (AMD EPYC).", "phonopy, phonon dispersion from given force constants (20 atoms): 2 s on 4 vCPUs (AMD EPYC).", "Together these used 97 vCPU-hours."]}}